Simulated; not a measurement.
{"formula": "VRh5Ga4", "space_group": "Cmmm", "property": "Bader charges", "method": {"name": "r²SCAN, with Bader's analysis of the density", "program": "our DFT code", "known_error": "In our tests on over 100 crystals, our DFT code's and VASP's mean charges of an element differed by 0.01 e in the median, and by about 0.3 e at most, in perchlorates, where our DFT code's match a calculation with all the electrons."}, "notes": ["Sites are numbered by element in the order of the structure's list, and are given only where an element's atoms differ by 0.05 e or more.", "A Bader charge is not an oxidation state: in a salt it's usually smaller, and in an alloy it also counts how the atoms share the space.", "Our own script averages the atoms' charges, and gives any maximum of the density on a bond between two like atoms of a non-metal or metalloid to those atoms.", "Electrons between the atoms, as in an electride, count as an atom's unless the density has a maximum there.", "The remaining notes are on the crystal's structure and ground state.", "r²SCAN can give a metal moments that are too large, or that the real one lacks, and can choose the wrong order."], "structure": {"cell": {"a": 11.708, "b": 31.73, "c": 2.925}, "sites": [["V", "4g", 0.1163, 0, 0], ["V", "4g", 0.3813, 0, 0], ["Rh", "4f", 0.25, 0.25, 0.5], ["Rh", "4j", 0, 0.0563, 0.5], ["Rh", "4j", 0, 0.153, 0.5], ["Rh", "4j", 0, 0.2501, 0.5], ["Rh", "4j", 0, 0.3475, 0.5], ["Rh", "4j", 0, 0.4453, 0.5], ["Rh", "8q", 0.2492, 0.4483, 0.5], ["Rh", "8q", 0.2499, 0.3472, 0.5], ["Ga", "8p", 0.1249, 0.201, 0], ["Ga", "8p", 0.1247, 0.2991, 0], ["Ga", "8p", 0.1272, 0.398, 0], ["Ga", "8p", 0.128, 0.1022, 0]], "relaxed_in": "r²SCAN", "starting_structure": "a calculated one from the Alexandria database"}, "values": {"mean_charges_e": {"V": 1.16, "Rh": -0.76, "Ga": 0.66}, "charges_of_unlike_sites_e": {"Rh1": -0.67, "Rh2": -0.91, "Rh3": -0.66, "Rh4": -0.68, "Rh5": -0.66, "Rh6": -0.9, "Rh7": -0.87, "Rh8": -0.68, "Ga1": 0.69, "Ga2": 0.69, "Ga3": 0.63, "Ga4": 0.63}, "mean_basin_volumes_Å3": {"V": 10.2, "Rh": 16.6, "Ga": 10.7}}, "ground_state": {"method": "r²SCAN", "program": "our DFT code", "energy_above_hull_meV_per_atom": 23, "magnetic_order": "ferrimagnetic", "kind_of_order_is_decided_in_this_method": false}, "notes_on_the_results": {"notes": ["The remaining notes are on the crystal's structure and ground state.", "The crystal's structure is within 0.1 Å of space group Pmmm.", "The crystal's relaxation began in space group P4/mmm with 10 atoms in the primitive cell, and didn't keep that symmetry."]}, "run_times": {"this_property": ["Our DFT code, r²SCAN single point with Bader charges (40 atoms, 288 k-points, spin-polarised): 7.8 min on 16 vCPUs (AMD EPYC)."]}}